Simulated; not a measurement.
{"formula": "PrAgPb", "space_group": "P6_3mc", "property": "plasma frequency and Fermi velocity", "method": {"name": "r²SCAN", "program": "Our DFT code and BoltzTraP2 26.3.1", "known_error": "In our tests on 28 metals, its plasma frequencies missed the measured ones by 13% in the median and were mostly too high, most of all in the magnets Fe and FeSn, at 1.7 and 2.6 times the measured."}, "notes": ["BoltzTraP2 interpolated the bands from 675 irreducible k-points. The sums over the Fermi surface are at 300 K, without spin–orbit coupling. The plasma frequency is Drude's, unscreened. All electrons are taken to have one mean free path λ, which isn't calculated. Correlations that make electrons heavier are left out.", "The remaining notes are on the crystal's structure and ground state.", "Pr is calculated as trivalent, with its 4f electrons held in the core, so their moment and levels are left out. Its PAW file is pslibrary's, regenerated with an added f projector that was set by agreement with VASP.", "The ground state's values with spin–orbit coupling are our DFT code's without it, plus the changes that VASP finds in r²SCAN, since our DFT code can't add it with our PAW files that hold 4f electrons in the core."], "caution": "The crystal's structure or ground state is in some doubt; see the notes after the results.", "values": {"plasma_frequency_eV": 1.58, "rms_fermi_velocity_1e5_m_per_s": 4.3, "resistivity_times_mean_free_path_1e-16_ohm_m2": 104, "lowest_plasma_frequency_eV": 1.1, "highest_plasma_frequency_eV": 1.77, "resistivity_times_mean_free_path_along_best_axis_1e-16_ohm_m2": 88.6, "resistivity_times_mean_free_path_along_worst_axis_1e-16_ohm_m2": 158}, "structure": {"cell": {"a": 4.874, "c": 7.8}, "sites": [["Pr", "2a", 0, 0, 0], ["Ag", "2b", "1/3", "2/3", 0.1923], ["Pb", "2b", "1/3", "2/3", 0.7813]], "relaxed_in": "r²SCAN", "starting_structure": "a calculated one from the Materials Project"}, "ground_state": {"method": "r²SCAN", "program": "our DFT code", "energy_above_hull_meV_per_atom": 0, "magnetic_order_without_4f_moments": "none"}, "notes_on_the_results": {"notes": ["The plasma frequency is 1.77 eV in the ab plane and 1.10 along c, with a root mean square of 1.58. On their own k-mesh, these sums have 0.14 states per eV and atom at the Fermi level.", "The resistivity times λ is 88.6 × 10⁻¹⁶ Ω m² in the ab plane and 158 along c, with a harmonic mean of 104.", "The remaining notes are on the crystal's structure and ground state.", "Learned potentials relaxed some other structures of this formula and put them higher, and DFT didn't calculate them, so one may still be lower."]}, "run_times": {"this_property": ["Our DFT code, r²SCAN single point with band energies, 2 runs (6 atoms, 320 k-points): 15 s (bands at 56 k-points) and 21 s (bands at 120 k-points) on 4 vCPUs (AMD EPYC).", "Our DFT code, r²SCAN single point with band energies, 5 runs (6 atoms, 320 k-points): from 12 s (bands at 280 k-points) to 18 s (bands at 675 k-points) on 16 vCPUs (AMD EPYC), summing to 72 s.", "BoltzTraP2, band interpolation and Boltzmann transport, 4 runs (6 atoms, 4 bands): from 3 s (120 irreducible k-points) to 8 s (675 irreducible k-points) on 4 vCPUs (AMD EPYC), summing to 21 s.", "Together these used 23 vCPU-minutes."]}}